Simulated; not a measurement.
{"what": "The passage of one Ir atom through monolayer 1H-MoS₂ with one S vacancy in the upper face, at 2% biaxial tension.", "series": ["Metals through monolayer 1H-MoS₂ with one S vacancy in the upper face, at 2% biaxial tension (the metal changes)", "Ir through monolayer 1H-MoS₂ with one S vacancy in the upper face, under biaxial tension (the strain changes)"], "method": "Plane-wave PAW DFT in our DFT code, with a smooth cutoff about 570 eV, Gaussian smearing of 0.01 eV, a dipole correction and a search for lower electronic states at each minimum and top. Structures, and every value that names no other method, are from r²SCAN+rVV10 on Γ alone, at its own lattice constant. The values of HSE06+rVV10, rev-vdW-DF2, RPBE are single points at those structures, and not their own minima or saddles. HSE06's rVV10 has our DFT code's own fitted damping. RPBE has no dispersion. Each value under energies includes the change that r²SCAN+rVV10 gave on a Γ-centred 3×3 k-mesh. The periodic cell is neutral, with one guest, and the sheet free-standing, with no substrate, metal film or field. Energies are static, with no zero-point or thermal terms, and with collinear spin and no spin–orbit coupling.", "search": "The learned potential PET-MAD-S 1.6 proposed the structures: it dropped the atom on up to ten spots of each face (or of one, where they're alike) and put it at 16 random places in the sheet, all within 2.5 Å of the defect's middle, and relaxed 14 ways through, of which 2 had their minima relaxed in DFT. The minima and tops given here were then relaxed in r²SCAN+rVV10, with every atom free and the cell fixed, the tops by a climbing elastic band. The atom was also dropped into the widest channel in r²SCAN+rVV10 itself. The path is the lowest over all those hops, which may be joined through copies by symmetry. Hops that looked far lower than the highest weren't climbed. No path was tried on which the atom stays behind in place of one of the sheet's, so a lower route may exist.", "lab_check": "The barriers are unchecked, as we found no measured one for a metal's passage through a known opening. Against related measurements, mostly on supported sheets or bulk crystals, r²SCAN+rVV10 missed two of our marks. Taking a top under the free atom's energy plus 0.3 eV as passable, it gave 4 of 5 reported outcomes (3 of them inferred with DFT's help), but not the only one that was blocked, Au at bilayer silica. For K on graphene it gave a binding 46% (0.46 eV) stronger, and a height just over 7% lower, than those on graphite, against marks of 25% and 7%. It met our marks on 6 bond lengths in graphene's holes (1.2% off on average; 4 are EXAFS fits of N-doped carbon powders) and on adatoms' sites and magnetism (5 of 6 right, but not Co's site).", "known_errors": "The search can miss a lower path or minimum. A second one, with other random starts and twice the effort, moved 5 of 58 random cases' barriers by over 0.1 eV: one down by 0.4 eV (53%), and four up by 8 to 14%. Another learned potential led DFT to a barrier over 0.1 eV lower in 2 of 27 (by 4 to 5%), and to such a deeper minimum in 1 of 28 (by 7% of its binding). Cells about twice as large moved 10 barriers by 0.05 eV on average (1.5% of their mean, but 45% of the smallest), and their binding energies by up to 7%, though the cases that depend most on the k-mesh weren't among them. In 4 cases VASP, on the same structures, differed by up to 0.02 eV in the barrier (at most 8%) and up to 0.13 eV in the binding energy (29% of that one).", "definitions": "A minimum counts if the guest has pulled none of the sheet's atoms from its place and lies within 3.3 Å of the defect's axis, or else only where no other was found. A landing is the lowest such one that an atom dropped from that side relaxed into, which can lie within the sheet, or at which the proposed paths stopped at over 2.1 Å from the middle on that side, if the way from there has the same top. A barrier is the path's top over that landing, so it leaves out the energy to get away again afterwards. The binding energy is the free atom's and the empty sheet's, less that of the deepest minimum that counts, which needn't lie on the path. A height is over the sheet's middle plane, as that lies about the atom. The solid metal is fcc Ir.", "empty_sheet": {"cell": "Mo27S53", "unstrained_lattice_constant_A": 3.172, "faces_are_alike": false, "widest_straight_channel_radius_to_the_nuclei_A": 1.81, "cell_moment_muB": {"r²SCAN+rVV10": 0.0, "HSE06+rVV10": 0.0, "rev-vdW-DF2": 0.0, "RPBE": 0.0}, "highest_filled_and_lowest_empty_level_from_the_upper_vacuum_eV": {"r²SCAN+rVV10": [-5.96, -4.96], "HSE06+rVV10": [-6.25, -4.8]}, "about": "This is the lowest form that was found from starts near the plain cut. One whose atoms have hopped to other sites could be lower.", "largest_move_as_the_opening_relaxed_A": 0.09}, "free_atom_moment_muB": {"r²SCAN+rVV10": 3.0, "HSE06+rVV10": 3.0, "rev-vdW-DF2": 3.0, "RPBE": 3.0}, "outcome": "On the way from below the atom meets a trap, out of which it has to climb about 1.2 eV in r²SCAN+rVV10, more than the barrier from that side.", "energies": {"barrier_from_above_eV": {"r²SCAN+rVV10": 3.2, "HSE06+rVV10": 2.72, "rev-vdW-DF2": 3.25, "RPBE": 3.38}, "barrier_from_below_eV": {"r²SCAN+rVV10": 0.92, "HSE06+rVV10": 0.34, "rev-vdW-DF2": 1.02, "RPBE": 1.36}, "binding_energy_eV": {"r²SCAN+rVV10": 5.72, "HSE06+rVV10": 5.67, "rev-vdW-DF2": 5.91, "RPBE": 4.68}, "top_over_the_free_atom_eV": {"r²SCAN+rVV10": -2.52, "HSE06+rVV10": -2.95, "rev-vdW-DF2": -2.65, "RPBE": -1.3}, "deepest_minimum_over_the_solid_metal_eV": {"r²SCAN+rVV10": 1.87}, "top_over_the_solid_metal_eV": {"r²SCAN+rVV10": 5.06}, "deepest_minimum_over_an_adatom_on_the_perfect_sheet_eV": {"r²SCAN+rVV10": -2.4, "HSE06+rVV10": -2.52, "rev-vdW-DF2": -2.34, "RPBE": -2.12}, "top_over_an_adatom_on_the_perfect_sheet_eV": {"r²SCAN+rVV10": 0.8, "HSE06+rVV10": 0.2, "rev-vdW-DF2": 0.91, "RPBE": 1.26}}, "agreement": {"barrier_from_above": "The 4 functionals span 0.66 eV (21% of r²SCAN+rVV10's value), and agree on the sign.", "binding_energy": "The 4 functionals span 1.23 eV (22% of r²SCAN+rVV10's value), and agree on the sign.", "top_over_the_free_atom": "The 4 functionals span 1.65 eV (65% of r²SCAN+rVV10's value), and agree on the sign."}, "rates": {"about": "log₁₀ of the passages a second of an atom at the upper landing, by Arrhenius's law with an assumed, and not calculated, attempt frequency of 10¹³ per second. It leaves out getting away on the far side, and the atom's leaving by easier ways.", "at_100_C": {"r²SCAN+rVV10": -30.2, "HSE06+rVV10": -23.7, "rev-vdW-DF2": -30.9, "RPBE": -32.7, "spread_in_decades": 8.9}, "at_400_C": {"r²SCAN+rVV10": -11.0, "HSE06+rVV10": -7.4, "rev-vdW-DF2": -11.3, "RPBE": -12.3, "spread_in_decades": 4.9}}, "landing_from_above": {"height_A": 1.69, "nearest_neighbours_A": {"Mo": [2.49, 2.59, 2.59]}, "guest_hirshfeld_moment_muB": 0.73, "guest_bader_charge_e": -0.34, "largest_move_of_a_sheet_atom_A": 0.09, "cell_moment_muB": {"r²SCAN+rVV10": 1.0, "HSE06+rVV10": 1.0, "rev-vdW-DF2": 1.0, "RPBE": 1.0}, "highest_filled_and_lowest_empty_level_from_the_upper_vacuum_eV": {"r²SCAN+rVV10": [-5.7, -5.23], "HSE06+rVV10": [-6.09, -4.85]}}, "landing_from_below": {"height_A": -2.61, "nearest_neighbours_A": {"S": [2.21, 2.21, 2.3], "Mo": [2.64]}, "guest_hirshfeld_moment_muB": 0.63, "guest_bader_charge_e": 0.21, "largest_move_of_a_sheet_atom_A": 0.24, "cell_moment_muB": {"r²SCAN+rVV10": 1.0, "HSE06+rVV10": 1.0, "rev-vdW-DF2": 1.0, "RPBE": 1.0}, "highest_filled_and_lowest_empty_level_from_the_upper_vacuum_eV": {"r²SCAN+rVV10": [-5.84, -5.33], "HSE06+rVV10": [-6.12, -5.02]}}, "top_of_the_path": {"height_A": -0.66, "nearest_neighbours_A": {"S": [2.21, 2.32], "Mo": [2.39, 2.64, 2.73]}, "guest_hirshfeld_moment_muB": 0.11, "guest_bader_charge_e": -0.16, "sheet_bonds_opened": ["Mo–S from 2.38 to 4.22 Å"], "sheet_bonds_made": ["Mo–S from 4.10 to 2.67 Å", "Mo–S from 4.06 to 2.61 Å"], "largest_move_of_a_sheet_atom_A": 1.43, "cell_moment_muB": {"r²SCAN+rVV10": 1.0, "HSE06+rVV10": 1.0, "rev-vdW-DF2": 1.0, "RPBE": 1.0}, "highest_filled_and_lowest_empty_level_from_the_upper_vacuum_eV": {"r²SCAN+rVV10": [-5.62, -5.31], "HSE06+rVV10": [-5.99, -5.2]}, "energy_of_bending_the_sheet_alone_eV": 4.67}, "path": {"about": "From above to below, in r²SCAN+rVV10, without the finer mesh. Energies count from the landing from above, and the images' include the smearing's entropy.", "steps": [{"minimum_eV": 0.0, "height_A": 1.69, "nearest_neighbours_A": {"Mo": [2.49, 2.59, 2.59]}}, {"hop": "climbed", "top_eV": 3.11, "images_height_A": [1.69, 1.43, 0.99, 0.64, -0.02, -0.66, -0.91, -1.13, -1.36], "images_eV": [0.0, 0.33, 2.02, 2.41, 2.58, 3.11, 2.98, 2.83, 2.36], "images_cell_moment_muB": [1.0, 1.0, 1.0, 1.0, 1.0, 1.0, 1.0, 1.0, 1.0]}, {"minimum_eV": 2.36, "height_A": -1.36, "nearest_neighbours_A": {"Mo": [2.21, 2.73, 2.78], "S": [2.25, 2.25, 2.61]}}, {"hop": "climbed", "top_eV": 2.92, "images_height_A": [-1.36, -1.65, -1.78, -1.71, -1.47, -1.33, -1.62, -2.23, -2.61], "images_eV": [2.36, 2.92, 2.58, 2.74, 2.12, 1.94, 2.23, 2.67, 2.26], "images_cell_moment_muB": [1.0, 1.0, 1.0, 1.0, 1.0, 1.0, 1.0, 1.0, 1.0], "its_dips_relaxed": [{"minimum_eV": 2.56, "height_A": -1.79, "nearest_neighbours_A": {"S": [2.21, 2.25, 2.25], "Mo": [2.27]}}, {"minimum_eV": 1.92, "height_A": -1.3, "nearest_neighbours_A": {"Mo": [2.21, 2.8, 2.8], "S": [2.24, 2.24]}}]}, {"minimum_eV": 2.26, "height_A": -2.61, "nearest_neighbours_A": {"S": [2.21, 2.21, 2.3], "Mo": [2.64]}}], "crosses_this_far_from_the_axis_A": 1.4, "higher_paths_tops_eV": [3.15, 3.33]}, "structures": {"about": "Cartesian positions in Å, from r²SCAN+rVV10, of the guest and of 24 of the sheet's atoms about its way.", "cell": [[14.561, 8.407, 0.0], [-14.561, 8.407, 0.0], [0.0, 0.0, 17.0]], "empty": ["Mo 3.20 -1.85 -0.03", "Mo 1.58 0.91 -0.06", "S 3.15 0.00 1.51", "S 3.22 0.02 -1.57", "Mo 4.84 0.94 0.00", "Mo -1.58 0.91 -0.06", "S 0.00 0.00 -1.59", "Mo -3.23 3.72 0.00", "S -1.57 2.73 1.51", "S -1.63 2.78 -1.57", "Mo 0.00 3.70 -0.03", "S 1.57 2.73 1.51", "S 1.63 2.78 -1.57", "S 0.00 5.57 1.53", "S 0.00 5.60 -1.53", "Mo 3.23 3.72 0.00", "Mo -3.20 -1.85 -0.03", "S -1.58 -2.73 1.51", "S -1.59 -2.80 -1.57", "Mo 0.00 -1.82 -0.06", "S 1.58 -2.73 1.51", "S 1.59 -2.80 -1.57", "S -3.15 0.00 1.51", "S -3.22 0.02 -1.57"], "landing_from_above": ["Ir 0.05 0.03 1.68", "Mo 3.24 -1.88 -0.02", "Mo 1.62 0.93 -0.04", "S 3.20 -0.03 1.52", "S 3.25 -0.01 -1.56", "Mo 4.85 0.93 0.00", "Mo -1.64 0.97 -0.03", "S -0.01 -0.01 -1.54", "Mo -3.24 3.75 -0.01", "S -1.62 2.79 1.52", "S -1.64 2.82 -1.57", "Mo -0.01 3.74 -0.02", "S 1.58 2.78 1.52", "S 1.62 2.82 -1.56", "S -0.01 5.61 1.53", "S -0.01 5.62 -1.54", "Mo 3.23 3.74 0.00", "Mo -3.22 -1.86 0.00", "S -1.58 -2.78 1.53", "S -1.62 -2.81 -1.56", "Mo 0.02 -1.91 -0.03", "S 1.61 -2.80 1.52", "S 1.63 -2.83 -1.57", "S -3.20 0.02 1.53", "S -3.25 0.01 -1.56"], "landing_from_below": ["Ir 1.74 1.01 -2.70", "Mo 3.21 -1.90 -0.04", "Mo 1.58 0.91 -0.06", "S 3.14 -0.01 1.46", "S 3.36 -0.12 -1.70", "Mo 4.84 0.93 -0.02", "Mo -1.58 0.96 -0.07", "S 0.00 0.00 -1.59", "Mo -3.24 3.73 0.01", "S -1.58 2.75 1.52", "S -1.66 2.82 -1.58", "Mo -0.04 3.73 -0.04", "S 1.56 2.73 1.46", "S 1.58 2.97 -1.70", "S -0.01 5.58 1.54", "S -0.03 5.64 -1.53", "Mo 3.22 3.73 -0.02", "Mo -3.19 -1.84 -0.03", "S -1.57 -2.72 1.50", "S -1.59 -2.82 -1.57", "Mo 0.04 -1.85 -0.07", "S 1.59 -2.74 1.52", "S 1.61 -2.85 -1.58", "S -3.14 0.01 1.50", "S -3.23 0.04 -1.57"], "top_of_the_path": ["Ir 0.61 1.33 -0.78", "Mo 3.33 -1.93 -0.01", "Mo 2.86 1.55 0.02", "S 3.45 -0.11 1.60", "S 3.52 -0.12 -1.57", "Mo 5.21 0.65 0.04", "Mo -1.90 0.73 -0.24", "S -0.43 -0.25 -1.92", "Mo -3.24 3.68 -0.04", "S -1.59 2.63 1.37", "S -1.67 2.79 -1.65", "Mo -0.05 3.89 -0.10", "S 1.54 2.97 1.48", "S 1.65 3.20 -1.68", "S -0.05 5.65 1.54", "S -0.03 5.78 -1.56", "Mo 3.19 4.07 0.04", "Mo -3.35 -1.91 -0.07", "S -1.67 -2.71 1.46", "S -1.75 -2.90 -1.64", "Mo -0.18 -1.87 -0.21", "S 1.50 -2.63 1.44", "S 1.63 -2.77 -1.57", "S -3.29 -0.08 1.48", "S -3.52 -0.11 -1.70"]}, "run_times": ["relaxation with r²SCAN+rVV10 in our DFT code (3 atoms): 6 s on 8 vCPUs (AMD EPYC).", "starting structures, relaxed by the learned potential PET-MAD-S 1.6 (80 atoms): 47 s on 4 vCPUs (AMD EPYC).", "r²SCAN+rVV10 relaxations in our DFT code, with searches for lower electronic states, 25 runs (80 to 81 atoms): 99 to 5,298 s each on 16 vCPUs (AMD EPYC, Intel Xeon).", "a search for resting places and paths, by the learned potential PET-MAD-S 1.6 (81 atoms): 1,430 s on 8 vCPUs (Intel Xeon).", "r²SCAN+rVV10 climbing elastic band in our DFT code, with a search for lower electronic states at its top, 5 runs (81 atoms): 2,146 to 3,042 s each on 16 vCPUs (AMD EPYC).", "single points in our DFT code, with searches for lower electronic states, by r²SCAN+rVV10, rev-vdW-DF2, RPBE, 5 runs (1 to 81 atoms): 139 to 1,969 s each on 16 vCPUs (AMD EPYC, Intel Xeon).", "HSE06+rVV10 single point in our DFT code, started from r²SCAN+rVV10's, with searches for lower electronic states, 3 runs (81 atoms): 57 to 72 s each on one H100.", "single points in our DFT code, with searches for lower electronic states, by r²SCAN+rVV10 (80 atoms): 542 s on 16 vCPUs (Intel Xeon).", "HSE06+rVV10 single point in our DFT code, started from r²SCAN+rVV10's, with searches for lower electronic states, 2 runs (1 to 80 atoms): 32 to 41 s each on one H200.", "r²SCAN+rVV10 relaxation of the solid metal in our DFT code (1 atoms): 9 s on 8 vCPUs (AMD EPYC)."]}